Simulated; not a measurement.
{"formula": "Nb6SbTe", "space_group": "Pm-3", "property": "surface energy and work function", "of": {"face": "(1 1 0)", "terminations": ["half a plane of SbTe, with 2 Nb at 0.93 Å beneath it as cut", "half a plane of SbTe, with 2 Nb at 0.93 Å beneath it as cut"]}, "method": {"name": "r²SCAN on a slab", "program": "dft", "known_error": "In our r²SCAN tests, work functions were 0.2 eV too low on average and up to 0.7 (37 faces of 16 crystals), and five elements' mean surface energies within 21% of measurement; compounds' are untested."}, "notes": ["The surface stress is rough: in our test on one face of a metal, it went from 0.8 to 1.9 N/m with the mesh and the thickness.", "The cut leaves half of one plane on each side, and a face that ends in a whole plane can have very different values.", "The cut breaks 25.4 Nb–Nb (2.64 to 3.23 Å), 15.3 Nb–Sb (2.95 Å) and 15.3 Nb–Te (2.95 Å) bonds per nm², for the two new faces together.", "The slab's two sides end in the same planes, but their atoms may lie differently, so its energy and stress are their means, and any pair of numbers has one for each.", "The slab is bare and stoichiometric. A learned potential (PET-OMat) chose its cut and starting positions, from which r²SCAN relaxed it, with its middle held. A reconstruction may have been missed, and no other thickness was tried.", "The values leave out spin–orbit coupling."], "structure": {"cell": {"a": 5.272}, "sites": [["Nb", "6f", 0.2501, 0, 0.5], ["Sb", "1a", 0, 0, 0], ["Te", "1b", 0.5, 0.5, 0.5]], "relaxed_in": "r²SCAN", "starting_structure": "a guess, made by putting other elements into another crystal's structure, and relaxing or resizing it with learned potentials", "slab": {"atoms": 48, "thickness_A": 11.2, "surface_cell": {"a": 5.27, "b": 14.91, "gamma": 90.0}}}, "values": {"mean_surface_energy_J_per_m2": 1.9, "work_function_eV": [3.95, 4.15], "mean_tensile_surface_stress_averaged_over_directions_N_per_m": 2.8, "outer_atoms_move_out_from_slab_middle_A": [{"Sb": -0.04, "Te": -0.03}, {"Sb": -0.02, "Te": 0.02}]}, "ground_state": {"method": "r²SCAN", "program": "dft", "energy_above_hull_meV_per_atom": 1, "magnetic_order": "none"}, "notes_on_the_results": {"notes": ["Another cut of this face gives 1.89 J/m², as the mean of its two sides.", "Another cut of this face gives 1.91 J/m²."]}, "run_times": {"this_property": ["The learned potential PET-OMat, first guess at the structure, which DFT may not use (8 atoms): 13 s on 4 vCPUs (AMD EPYC).", "The learned potential PET-OMat, screening and relaxations of candidate slabs, 3 runs (at most 112 atoms): from 53 s (1 face) to 2.4 min (9 faces) on 16 vCPUs (AMD EPYC), summing to 4.7 min.", "r²SCAN relaxation in a fixed cell, 8 runs (cell with vacuum): from 19 s (32 atoms, 25 k-points, 6 steps) to 3.4 min (48 atoms, 28 k-points, 7 steps) on 16 vCPUs, summing to 10 min.", "r²SCAN single point, 13 runs: from 25 s (16 atoms, 792 k-points) to 3.8 min (64 atoms, 40 k-points, cell with vacuum) on 16 vCPUs, summing to 18 min.", "r²SCAN single point, 3 runs (8 atoms): from 60 s (1,573 k-points) to 3.0 min (1,408 k-points) on 4 vCPUs (Intel Xeon), summing to 5.8 min.", "Together these used 9.2 vCPU-hours.", "These runs were for 8 cuts of its faces together."]}}